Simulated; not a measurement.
{"formula": "Sr4Ti3IrO12", "space_group": "P4/m", "property": "Mössbauer parameters", "of": {"nucleus": "193Ir"}, "method": {"name": "r²SCAN", "program": "dft", "known_error": "These runs use the DFT code's usual PAW data, as the ground state did."}, "notes": ["The hyperfine field rests on the calculated magnetic order, leaves out its orbital and dipolar parts, which can be as large, and isn't given as a value. It has hardly been tested at this nucleus, and may be several times off.", "Spin–orbit coupling is left out, which can move the gradients at and beside Ir. In our tests it moved some heavy elements' by next to nothing, and Bi's in Bi₂Se₃ by over half.", "The gradients are those of the magnetic state, whose order, uneven filling of the orbitals or slight distortion can give a site a gradient or an asymmetry that the structure's symmetry forbids.", "The gradient at Ir depends on how its open d shell is filled, which spin–orbit coupling, left out here, can change. In our tests on four salts of Fe with nearly degenerate d orbitals, the splittings were mostly 1.6 to 3 times too large.", "The remaining notes are on the crystal's structure and ground state.", "The magnetic orders were compared without spin–orbit coupling, which is strong on Ir, and can change which is lowest.", "r²SCAN can choose the wrong magnetic order, or give one to a crystal that really has none."], "caution": "The crystal's structure or ground state is in some doubt; see the notes after the results.", "values": {"sites": {"Ir": {"isomer_shift_mm_per_s": -0.89, "quadrupole_splitting_mm_per_s": -4.68, "Vzz_1e21_V_per_m2": -30.4, "asymmetry": 0, "Vzz_axis": "along c (towards a neighbouring O)", "contact_hyperfine_field_T": null}}}, "structure": {"cell": {"a": 5.506, "c": 7.903}, "sites": [["Sr", "4i", 0, 0.5, 0.2444], ["Ti", "1a", 0, 0, 0], ["Ti", "1b", 0, 0, 0.5], ["Ti", "1c", 0.5, 0.5, 0], ["Ir", "1d", 0.5, 0.5, 0.5], ["O", "2g", 0, 0, 0.2496], ["O", "2h", 0.5, 0.5, 0.2441], ["O", "4j", 0.2306, 0.2676, 0], ["O", "4k", 0.2246, 0.7278, 0.5]], "relaxed_in": "r²SCAN", "starting_structure": "a calculated one from the Open Quantum Materials Database"}, "ground_state": {"method": "r²SCAN", "program": "dft", "energy_above_hull_meV_per_atom": 0, "magnetic_order": "antiferromagnetic"}, "notes_on_the_results": {"notes": ["The parameters are for atoms at rest. Velocities are for the γ ray of 73 keV. The splitting has the sign of eQVzz, for the ground level's tabulated quadrupole moment Q of +751 mb (Stone, IAEA, INDC(NDS)-0833, 2021).", "At Ir the calculation gives a contact hyperfine field of size 30.0 T.", "By Löwdin's projections in the DFT code, Ir's d orbitals hold 6.96 electrons, and dxy + dx²−y² − (dxz + dyz)/2 − dz² is −0.50, with z along the axis of Vzz. These counts move charge from anions to cations, so they compare only between sites with like neighbours, and to about 0.03 electron. A positive imbalance makes Vzz more positive, but uneven p orbitals, which aren't counted, often outweigh it.", "The isomer shift is against Ir metal, from the density at the nucleus by a straight line that is fitted to the measured shifts of 7 sites. So few sites make the known error itself unsure, and five of them are complex ions, which we calculated in salts of our own choice.", "The remaining notes are on the crystal's structure and ground state.", "The crystal's relaxation began in space group P-1 with 20 atoms in the primitive cell, and ended within 0.03 Å of the higher symmetry of space group P4/m.", "Without a U, the gap in r²SCAN of a compound with moments on an open d shell can be several times too narrow.", "We don't give the band gap with spin–orbit coupling, which is in doubt."]}, "run_times": {"this_property": ["r²SCAN single point with electric field gradients (40 atoms, 200 k-points, spin-polarised): 7.8 min on 16 vCPUs (Intel Xeon).", "r²SCAN single point (40 atoms, 200 k-points, spin-polarised): 2.4 min on 16 vCPUs (AMD EPYC).", "Together these used 2.7 vCPU-hours."]}}